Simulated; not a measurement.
{"formula": "C3H10N10O", "space_group": "P-1", "property": "orbital make-up of the electronic states", "method": {"name": "r²SCAN+rVV10, with Löwdin's projections of the states", "program": "our DFT code", "known_error": "In our tests on 61 crystals, our DFT code and VASP agreed within 0.05 eV on a centre and 1 point on a share nine times in ten, but another choice of orbitals often changes a share by 10 to 60% of itself, and typically moves a centre by 0.1 eV, or by 0.3 for an early metal's d and 0.7 for a metal's p."}, "notes": ["Our DFT code projects the states on free atoms' orbitals, made orthogonal by Löwdin's method, and our own script averages over energy, so counts and shares are approximate.", "A shell's centre is the mean energy of the middle 80% of its filled states, over all its element's atoms, and its marks are the means around their 10% and 90% points. Its count includes its share of the bonds, so a formally empty shell has one too.", "Energies are from the valence-band top, and states are counted down to −12 eV. A shell may have gaps between its marks, so its centre is a mean and needn't be a level. Weight in a distant band can pull a mark far out, and the centre too.", "The shares of the highest filled and the lowest empty state are means over any states that are degenerate with them. Those within 0.3 eV can differ, since a flatter band nearby can outweigh that state.", "The rest of the states lies in shells that aren't named, such as most elements' outer s, or in no orbital, as between the atoms.", "The remaining notes are on the crystal's structure and ground state.", "In a crystal of molecules, the gap in r²SCAN+rVV10 was typically 35 to 45% narrower than by G₀W₀ in our tests."], "caution": "Some of these results are doubtful; see the notes after them.", "structure": {"cell": {"a": 3.582, "b": 7.811, "c": 14.73, "alpha": 84.5, "beta": 85.32, "gamma": 83.42}, "sites": [["C", "2i", 0.0748, 0.318, 0.3223], ["C", "2i", 0.3364, 0.744, 0.4568], ["C", "2i", 0.3844, 0.1473, 0.8445], ["H", "2i", 0.1988, 0.6687, 0.0211], ["H", "2i", 0.201, 0.2828, 0.0244], ["H", "2i", 0.1159, 0.732, 0.4119], ["H", "2i", 0.1819, 0.9615, 0.9345], ["H", "2i", 0.2582, 0.919, 0.2628], ["H", "2i", 0.331, 0.6977, 0.2478], ["H", "2i", 0.3333, 0.3981, 0.8753], ["H", "2i", 0.4546, 0.3685, 0.5465], ["H", "2i", 0.4636, 0.8634, 0.438], ["H", "2i", 0.4727, 0.8858, 0.8414], ["O", "2i", 0.4557, 0.4186, 0.11], ["N", "2i", 0.0127, 0.1488, 0.3245], ["N", "2i", 0.0403, 0.2474, 0.9765], ["N", "2i", 0.0406, 0.6162, 0.5985], ["N", "2i", 0.1455, 0.891, 0.5938], ["N", "2i", 0.1733, 0.7506, 0.5497], ["N", "2i", 0.2244, 0.4214, 0.2501], ["N", "2i", 0.2268, 0.2804, 0.8897], ["N", "2i", 0.3231, 0.3337, 0.1812], ["N", "2i", 0.3336, 0.9865, 0.8745], ["N", "2i", 0.4189, 0.8178, 0.2355]], "relaxed_in": "r²SCAN+rVV10", "starting_structure": "a measured one from the Crystallography Open Database"}, "values": {"filled_shells": {"C 2p": {"electrons_per_atom": 2.3, "centre_eV": -6.47, "lower_mark_eV": -10.1, "upper_mark_eV": -3.4}, "H 1s": {"electrons_per_atom": 0.5, "centre_eV": -7.38, "lower_mark_eV": -10.6, "upper_mark_eV": -3.9}, "O 2p": {"electrons_per_atom": 4.5, "centre_eV": -3.59, "lower_mark_eV": -8.3, "upper_mark_eV": -0.2}, "N 2p": {"electrons_per_atom": 3.4, "centre_eV": -5.24, "lower_mark_eV": -9.9, "upper_mark_eV": -1.3}}, "shares_within_0.3_eV_of_the_valence_band_top_percent": {"N 2p": 45, "O 2p": 40, "H 1s": 2, "the rest": 13}, "shares_within_0.3_eV_of_the_conduction_band_bottom_percent": {"N 2p": 72, "O 2p": 18, "C 2p": 5, "H 1s": 1, "the rest": 4}, "shares_of_the_highest_filled_state_percent": {"N 2p": 48, "O 2p": 39, "H 1s": 2, "the rest": 11}, "shares_of_the_lowest_empty_state_percent": {"N 2p": 71, "O 2p": 17, "C 2p": 5, "H 1s": 2, "the rest": 5}}, "ground_state": {"method": "r²SCAN+rVV10", "program": "our DFT code", "energy_above_hull_meV_per_atom": 278, "magnetic_order": "none"}, "notes_on_the_results": {"notes": ["What a shell has below the lowest energy that is counted, as in the 2s bands of N, O and F, is left out, so its count can be short. That limit may run through a band here, so the marks and centres of C 2p and H 1s may depend on it.", "The remaining notes are on the crystal's structure and ground state.", "Its volume ends 8% smaller than in the measured structure from which it began. The calculation leaves out thermal and zero-point expansion."]}, "run_times": {"this_property": ["Our DFT code, r²SCAN+rVV10 single point with density of states (48 atoms, 84 k-points, 448-point k-mesh for the density of states): 84 s on 16 vCPUs (AMD EPYC)."]}}